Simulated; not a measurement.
{"formula": "Mg6AuZn2", "space_group": "P-3m1", "property": "electric field gradients and quadrupole couplings", "method": {"name": "r²SCAN", "program": "dft", "known_error": "These runs use's own PAW data, which differ from the ground state's."}, "notes": ["The gradients are for atoms at rest. Vzz is the tensor's principal value of largest size. A coupling is the size of eQVzz/h, for the isotope's tabulated quadrupole moment Q (Stone, IAEA, INDC(NDS)-0833, 2021). A site's number counts its element's sites in the structure's order.", "Spin–orbit coupling is left out, which can move the gradients at and beside Au. In our tests it moved some heavy elements' by next to nothing, and Bi's in Bi₂Se₃ by over half."], "caution": "Some of these results are doubtful; see the notes after them.", "values": {"sites": {"Mg1": {"Vzz_1e21_V_per_m2": -0.28, "asymmetry": 0.0, "isotope": "25Mg", "quadrupole_coupling_size_MHz": 1.33, "highest_NQR_line_MHz": 0.4}, "Mg2": {"Vzz_1e21_V_per_m2": 0.48, "asymmetry": 0.0, "isotope": "25Mg", "quadrupole_coupling_size_MHz": 2.32, "highest_NQR_line_MHz": 0.697}, "Mg3": {"Vzz_1e21_V_per_m2": -0.34, "asymmetry": 0.0, "isotope": "25Mg", "quadrupole_coupling_size_MHz": 1.61, "highest_NQR_line_MHz": 0.484}, "Au": {"Vzz_1e21_V_per_m2": 4.44, "asymmetry": 0.0, "Vzz_axis": "along c (towards a neighbouring Mg)", "isotope": "197Au", "quadrupole_coupling_size_MHz": 58.8, "highest_NQR_line_MHz": 29.4}, "Zn": {"Vzz_1e21_V_per_m2": 0.38, "asymmetry": 0.0, "isotope": "67Zn", "quadrupole_coupling_size_MHz": 1.12, "highest_NQR_line_MHz": 0.337}}}, "structure": {"cell": {"a": 4.742, "c": 8.756}, "sites": [["Mg", "2c", 0, 0, 0.3086], ["Mg", "2d", "1/3", "2/3", 0.0917], ["Mg", "2d", "1/3", "2/3", 0.4423], ["Au", "1a", 0, 0, 0], ["Zn", "2d", "1/3", "2/3", 0.7582]], "relaxed_in": "r²SCAN", "starting_structure": "a calculated one from the Alexandria database"}, "ground_state": {"method": "r²SCAN", "program": "dft", "energy_above_hull_meV_per_atom": 92, "magnetic_order": "none"}, "notes_on_the_results": {"notes": ["By Löwdin's projections in the DFT code, Au's d orbitals hold 9.83 electrons, and dxy + dx²−y² − (dxz + dyz)/2 − dz² is 0.00, with z along the axis of Vzz. These counts move charge from anions to cations, so they compare only between sites with like neighbours, and to about 0.03 electron. A positive imbalance makes Vzz more positive, but uneven p orbitals, which aren't counted, often outweigh it.", "The gradient at Au is less sure than the known error says. Those of linear gold(I) were 11 to 38% too small, and those of square-planar gold(III) up to 1.9 mm/s off, most of all where the measured one is near zero.", "At Mg1, Mg2, Mg3 and Zn, a coarser mesh of k-points may change the gradient by up to a quarter, or by 0.04 × 10²¹ V/m² where it is small."]}, "run_times": {"this_property": ["r²SCAN single point with electric field gradients (9 atoms, 2,890 k-points): 42 s on 4 vCPUs (Intel Xeon).", "r²SCAN single point with electric field gradients on a coarser k-mesh as a check (9 atoms, 1,536 k-points): 60 s on 4 vCPUs (Intel Xeon).", "r²SCAN single point (9 atoms, 576 k-points): 32 s on 4 vCPUs (Intel Xeon).", "Together these used 8.9 vCPU-minutes."]}}